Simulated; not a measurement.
{"formula": "CaPdCuGa", "space_group": "R3m", "property": "plasma frequency and Fermi velocity", "method": {"name": "r²SCAN", "program": "The DFT code and BoltzTraP2 26.3.1", "known_error": "In our tests on 28 metals, its plasma frequencies missed the measured ones by 13% in the median and were mostly too high, most of all in the magnets Fe and FeSn, at 1.7 and 2.6 times the measured."}, "notes": ["BoltzTraP2 interpolated the bands from 280 irreducible k-points. The sums over the Fermi surface are at 300 K, without spin–orbit coupling. The plasma frequency is Drude's, unscreened. All electrons are taken to have one mean free path λ, which isn't calculated. Correlations that make electrons heavier are left out."], "structure": {"cell": {"a": 4.305, "c": 14.793}, "sites": [["Ca", "3a", 0, 0, 0], ["Pd", "3a", 0, 0, 0.1961], ["Cu", "3a", 0, 0, 0.807], ["Ga", "3a", 0, 0, 0.5043]], "relaxed_in": "r²SCAN", "starting_structure": "a calculated one from the Alexandria database"}, "values": {"plasma_frequency_eV": 6.42, "rms_fermi_velocity_1e5_m_per_s": 8.3, "resistivity_times_mean_free_path_1e-16_ohm_m2": 10.8, "lowest_plasma_frequency_eV": 3.86, "highest_plasma_frequency_eV": 7.37, "resistivity_times_mean_free_path_along_best_axis_1e-16_ohm_m2": 8.48, "resistivity_times_mean_free_path_along_worst_axis_1e-16_ohm_m2": 23.7}, "ground_state": {"method": "r²SCAN", "program": "dft", "energy_above_hull_meV_per_atom": 66, "magnetic_order": "none"}, "notes_on_the_results": {"notes": ["The plasma frequency is 7.37 eV in the ab plane and 3.86 along c, with a root mean square of 6.42. On their own k-mesh, these sums have 0.45 states per eV and atom at the Fermi level.", "The resistivity times λ is 8.48 × 10⁻¹⁶ Ω m² in the ab plane and 23.7 along c, with a harmonic mean of 10.8."]}, "run_times": {"this_property": ["r²SCAN single point with band energies, 3 runs (4 atoms, 675 k-points): from 14 s (bands at 146 k-points) to 56 s (bands at 320 k-points) on 4 vCPUs, summing to 93 s.", "BoltzTraP2, band interpolation and Boltzmann transport, 2 runs (4 atoms, 4 bands): 9 s (146 irreducible k-points) and 11 s (280 irreducible k-points) on 4 vCPUs (Intel Xeon).", "Together these used 7.5 vCPU-minutes."]}}